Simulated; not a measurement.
{"material": "amorphous Ca₀.₆La₀.₄O₁.₂ on 4H-SiC", "family": "amorphous insulators on GaN and silicon carbide", "design": {"channel": "4H-SiC", "host": "Ca", "guest": "La", "share": 0.4, "nitrogen": 0}, "what": "one periodic stack of amorphous Ca₀.₆La₀.₄O₁.₂ and 4H-SiC(0001), with two interfaces", "formula": "Ca27La18C120H24O66Si120", "method": "Quenched from the melt with the learned potential PET-MAD, and partly relaxed in r²SCAN with the channel's inner planes held. The barriers use this stack's line-up, HSE06 edges for the channel, and dielectric-dependent PBE0 edges for the vibrating glass. The channel is two mirrored halves, whose backs are capped with hydrogen and face each other across a gap.", "check_against_measurements": {"summary": "Barriers for holes were compared with 18 photoemission values from three groups, mostly of simple oxides on GaN. A change of insulator within one group's values was 0.63 eV off, against 1.03 eV for predicting no change, but among the metal oxides alone it was hardly better than predicting no change. Barriers for electrons failed the same check (1.6 eV off, no better than no change), and oxynitrides, the interface's own dipole and the other properties are unchecked.", "properties": {"barrier for holes": {"bar": "missed, with an error in a change of 0.63 eV, where 0.5 was allowed and predicting no change gives 1.03", "least_change_taken_as_resolved": "0.65 eV"}}, "failed": {"barrier for electrons": "an error in a change of 1.63 eV, against a bar of 0.50 and 1.60 for predicting no change"}}, "known_limit": "Against 12 measured cases on GaN and SiC, ten of this method's conduction edges were within about 0.8 eV, as often high as low. MgO's was about 3 eV too low, and that of an oxide of Al and Ti 1.5 eV too high. So a change in the barrier for electrons between insulators was no better than predicting none.", "caveats": ["By our own rule, a cell is partly crystallised if its cations' strongest Bragg peak is over half a perfect crystal's. Glassy ones have 0.15 to 0.4 of it, and some lie between.", "The hybrid's gaps of these glasses can miss those of real films by about 2 eV either way. Silica's is 9.9 eV against a measured 8.9 (Afanas'ev and Stesmans, 2000), and MgO's barriers on GaN are 2.3 eV for holes and 0.1 for electrons, against a measured 1.2 and 2.8 (Supardan and colleagues, 2019)."], "quench_ps": 13.8, "partly_crystallised": false, "strongest_bragg_peak_of_the_cations": 0.384, "barriers_ev": {"electrons": -1.104, "holes": 2.651}, "r2scan_gap_at_one_k_point_ev": 0.922, "largest_force_left_ev_angstrom": 0.398, "structure_from_learned_potential": {"lattice_angstrom": [[9.228, 5.328, 0.0], [-9.228, 5.328, 0.0], [0.0, 0.0, 50.724]], "sites_fractional": [["Si", 0.9964, 0.5022, 0.5401], ["Si", 0.166, 0.8329, 0.5352], ["Si", 0.9963, 0.9999, 0.5399], ["Si", 0.162, 0.332, 0.5422], ["Si", 0.3308, 0.6657, 0.5404], ["Si", 0.3282, 0.1641, 0.542], ["Si", 0.4966, 0.4996, 0.5419], ["Si", 0.6627, 0.8339, 0.5427], ["Si", 0.4995, 0.0038, 0.5412], ["Si", 0.6655, 0.3362, 0.54], ["Si", 0.8329, 0.668, 0.5396], ["Si", 0.8273, 0.1688, 0.5419], ["C", 0.1653, 0.6658, 0.5268], ["C", 0.3332, 0.0016, 0.5276], ["C", 0.1641, 0.1671, 0.5283], ["C", 0.3297, 0.4982, 0.5284], ["C", 0.498, 0.8349, 0.5287], ["C", 0.4955, 0.332, 0.5286], ["C", 0.6643, 0.6678, 0.5286], ["C", 0.8288, 0.0005, 0.5287], ["C", 0.6635, 0.1679, 0.5277], ["C", 0.8316, 0.5018, 0.5269], ["C", 0.999, 0.8346, 0.5268], ["C", 0.9969, 0.3337, 0.5287], ["Si", 0.1666, 0.6662, 0.49], ["Si", 0.3339, 0.0008, 0.4904], ["Si", 0.1666, 0.1675, 0.4912], ["Si", 0.3326, 0.4992, 0.4913], ["Si", 0.5004, 0.8338, 0.4913], ["Si", 0.4988, 0.3331, 0.4913], ["Si", 0.6657, 0.6668, 0.4913], ["Si", 0.832, 0.0002, 0.4914], ["Si", 0.6664, 0.1667, 0.4909], ["Si", 0.8326, 0.4998, 0.4904], ["Si", 0.9997, 0.8335, 0.4898], ["Si", 0.9993, 0.3328, 0.4913], ["C", 0.1667, 0.5, 0.4783], ["C", 0.3333, 0.8333, 0.4783], ["C", 0.1667, 1.0, 0.4783], ["C", 0.3333, 0.3333, 0.4783], ["C", 0.5, 0.6667, 0.4783], ["C", 0.5, 0.1667, 0.4783], ["C", 0.6667, 0.5, 0.4783], ["C", 0.8333, 0.8333, 0.4783], ["C", 0.6667, 1.0, 0.4783], ["C", 0.8333, 0.3333, 0.4783], ["C", 0.0, 0.6667, 0.4783], ["C", 0.0, 0.1667, 0.4783], ["Si", 0.1667, 0.5, 0.441], ["Si", 0.3333, 0.8333, 0.441], ["Si", 0.1667, 1.0, 0.441], ["Si", 0.3333, 0.3333, 0.441], ["Si", 0.5, 0.6667, 0.441], ["Si", 0.5, 0.1667, 0.441], ["Si", 0.6667, 0.5, 0.441], ["Si", 0.8333, 0.8333, 0.441], ["Si", 0.6667, 1.0, 0.441], ["Si", 0.8333, 0.3333, 0.441], ["Si", 0.0, 0.6667, 0.441], ["Si", 0.0, 0.1667, 0.441], ["C", 0.1667, 0.6667, 0.4285], ["C", 0.3333, 0.0, 0.4285], ["C", 0.1667, 0.1667, 0.4285], ["C", 0.3333, 0.5, 0.4285], ["C", 0.5, 0.8333, 0.4285], ["C", 0.5, 0.3333, 0.4285], ["C", 0.6667, 0.6667, 0.4285], ["C", 0.8333, 0.0, 0.4285], ["C", 0.6667, 0.1667, 0.4285], ["C", 0.8333, 0.5, 0.4285], ["C", 0.0, 0.8333, 0.4285], ["C", 0.0, 0.3333, 0.4285], ["Si", 0.1667, 0.6667, 0.3913], ["Si", 0.3333, 0.0, 0.3913], ["Si", 0.1667, 0.1667, 0.3913], ["Si", 0.3333, 0.5, 0.3913], ["Si", 0.5, 0.8333, 0.3913], ["Si", 0.5, 0.3333, 0.3913], ["Si", 0.6667, 0.6667, 0.3913], ["Si", 0.8333, 0.0, 0.3913], ["Si", 0.6667, 0.1667, 0.3913], ["Si", 0.8333, 0.5, 0.3913], ["Si", 0.0, 0.8333, 0.3913], ["Si", 0.0, 0.3333, 0.3913], ["C", 1.0, 0.5, 0.379], ["C", 0.1667, 0.8333, 0.379], ["C", 0.0, 0.0, 0.379], ["C", 0.1667, 0.3333, 0.379], ["C", 0.3333, 0.6667, 0.379], ["C", 0.3333, 0.1667, 0.379], ["C", 0.5, 0.5, 0.379], ["C", 0.6667, 0.8333, 0.379], ["C", 0.5, 1.0, 0.379], ["C", 0.6667, 0.3333, 0.379], ["C", 0.8333, 0.6667, 0.379], ["C", 0.8333, 0.1667, 0.379], ["Si", 1.0, 0.5, 0.3417], ["Si", 0.1667, 0.8333, 0.3417], ["Si", 0.0, 0.0, 0.3417], ["Si", 0.1667, 0.3333, 0.3417], ["Si", 0.3333, 0.6667, 0.3417], ["Si", 0.3333, 0.1667, 0.3417], ["Si", 0.5, 0.5, 0.3417], ["Si", 0.6667, 0.8333, 0.3417], ["Si", 0.5, 1.0, 0.3417], ["Si", 0.6667, 0.3333, 0.3417], ["Si", 0.8333, 0.6667, 0.3417], ["Si", 0.8333, 0.1667, 0.3417], ["C", 0.1667, 0.6667, 0.3293], ["C", 0.3333, 0.0, 0.3293], ["C", 0.1667, 0.1667, 0.3293], ["C", 0.3333, 0.5, 0.3293], ["C", 0.5, 0.8333, 0.3293], ["C", 0.5, 0.3333, 0.3293], ["C", 0.6667, 0.6667, 0.3293], ["C", 0.8333, 0.0, 0.3293], ["C", 0.6667, 0.1667, 0.3293], ["C", 0.8333, 0.5, 0.3293], ["C", 0.0, 0.8333, 0.3293], ["C", 0.0, 0.3333, 0.3293], ["H", 0.1667, 0.6667, 0.3082], ["H", 0.3333, 0.0, 0.3082], ["H", 0.1667, 0.1667, 0.3082], ["H", 0.3333, 0.5, 0.3082], ["H", 0.5, 0.8333, 0.3082], ["H", 0.5, 0.3333, 0.3082], ["H", 0.6667, 0.6667, 0.3082], ["H", 0.8333, 0.0, 0.3082], ["H", 0.6667, 0.1667, 0.3082], ["H", 0.8333, 0.5, 0.3082], ["H", 0.0, 0.8333, 0.3082], ["H", 0.0, 0.3333, 0.3082], ["Si", 0.0041, 0.502, 0.9991], ["Si", 0.1663, 0.8329, 0.9989], ["Si", 0.01, 0.0079, 0.0007], ["Si", 0.1743, 0.3348, 0.0], ["Si", 0.3368, 0.6638, 0.9989], ["Si", 0.3377, 0.1671, 0.0001], ["Si", 0.5035, 0.4965, 0.9999], ["Si", 0.6678, 0.8387, 0.9999], ["Si", 0.4993, 0.9996, 0.9982], ["Si", 0.6723, 0.3359, 0.9983], ["Si", 0.8351, 0.6793, 0.9999], ["Si", 0.8379, 0.1691, 0.9988], ["C", 0.17, 0.6673, 0.0113], ["C", 0.3339, 0.9981, 0.0119], ["C", 0.1738, 0.171, 0.0133], ["C", 0.3381, 0.5007, 0.0124], ["C", 0.4997, 0.8346, 0.0119], ["C", 0.5058, 0.3326, 0.0124], ["C", 0.666, 0.6697, 0.0123], ["C", 0.8377, 0.0033, 0.0119], ["C", 0.669, 0.167, 0.0108], ["C", 0.8369, 0.5062, 0.0108], ["C", 0.0042, 0.8376, 0.0127], ["C", 0.0037, 0.3351, 0.0117], ["Si", 0.1673, 0.6668, 0.0491], ["Si", 0.3334, 0.9993, 0.0492], ["Si", 0.1681, 0.1676, 0.0499], ["Si", 0.3342, 0.5002, 0.0495], ["Si", 0.4995, 0.8335, 0.0492], ["Si", 0.5012, 0.3331, 0.0495], ["Si", 0.6663, 0.6672, 0.0495], ["Si", 0.834, 0.0008, 0.0494], ["Si", 0.6667, 0.1666, 0.0489], ["Si", 0.8338, 0.5011, 0.0489], ["Si", 0.0009, 0.834, 0.0497], ["Si", 0.0005, 0.3335, 0.0492], ["C", 0.1667, 0.5, 0.0619], ["C", 0.3333, 0.8333, 0.0619], ["C", 0.1667, 1.0, 0.0619], ["C", 0.3333, 0.3333, 0.0619], ["C", 0.5, 0.6667, 0.0619], ["C", 0.5, 0.1667, 0.0619], ["C", 0.6667, 0.5, 0.0619], ["C", 0.8333, 0.8333, 0.0619], ["C", 0.6667, 1.0, 0.0619], ["C", 0.8333, 0.3333, 0.0619], ["C", 0.0, 0.6667, 0.0619], ["C", 0.0, 0.1667, 0.0619], ["Si", 0.1667, 0.5, 0.0993], ["Si", 0.3333, 0.8333, 0.0993], ["Si", 0.1667, 1.0, 0.0993], ["Si", 0.3333, 0.3333, 0.0993], ["Si", 0.5, 0.6667, 0.0993], ["Si", 0.5, 0.1667, 0.0993], ["Si", 0.6667, 0.5, 0.0993], ["Si", 0.8333, 0.8333, 0.0993], ["Si", 0.6667, 1.0, 0.0993], ["Si", 0.8333, 0.3333, 0.0993], ["Si", 0.0, 0.6667, 0.0993], ["Si", 0.0, 0.1667, 0.0993], ["C", 0.1667, 0.6667, 0.1117], ["C", 0.3333, 0.0, 0.1117], ["C", 0.1667, 0.1667, 0.1117], ["C", 0.3333, 0.5, 0.1117], ["C", 0.5, 0.8333, 0.1117], ["C", 0.5, 0.3333, 0.1117], ["C", 0.6667, 0.6667, 0.1117], ["C", 0.8333, 0.0, 0.1117], ["C", 0.6667, 0.1667, 0.1117], ["C", 0.8333, 0.5, 0.1117], ["C", 0.0, 0.8333, 0.1117], ["C", 0.0, 0.3333, 0.1117], ["Si", 0.1667, 0.6667, 0.1489], ["Si", 0.3333, 0.0, 0.1489], ["Si", 0.1667, 0.1667, 0.1489], ["Si", 0.3333, 0.5, 0.1489], ["Si", 0.5, 0.8333, 0.1489], ["Si", 0.5, 0.3333, 0.1489], ["Si", 0.6667, 0.6667, 0.1489], ["Si", 0.8333, 0.0, 0.1489], ["Si", 0.6667, 0.1667, 0.1489], ["Si", 0.8333, 0.5, 0.1489], ["Si", 0.0, 0.8333, 0.1489], ["Si", 0.0, 0.3333, 0.1489], ["C", 1.0, 0.5, 0.1612], ["C", 0.1667, 0.8333, 0.1612], ["C", 0.0, 0.0, 0.1612], ["C", 0.1667, 0.3333, 0.1612], ["C", 0.3333, 0.6667, 0.1612], ["C", 0.3333, 0.1667, 0.1612], ["C", 0.5, 0.5, 0.1612], ["C", 0.6667, 0.8333, 0.1612], ["C", 0.5, 1.0, 0.1612], ["C", 0.6667, 0.3333, 0.1612], ["C", 0.8333, 0.6667, 0.1612], ["C", 0.8333, 0.1667, 0.1612], ["Si", 1.0, 0.5, 0.1986], ["Si", 0.1667, 0.8333, 0.1986], ["Si", 0.0, 0.0, 0.1986], ["Si", 0.1667, 0.3333, 0.1986], ["Si", 0.3333, 0.6667, 0.1986], ["Si", 0.3333, 0.1667, 0.1986], ["Si", 0.5, 0.5, 0.1986], ["Si", 0.6667, 0.8333, 0.1986], ["Si", 0.5, 1.0, 0.1986], ["Si", 0.6667, 0.3333, 0.1986], ["Si", 0.8333, 0.6667, 0.1986], ["Si", 0.8333, 0.1667, 0.1986], ["C", 0.1667, 0.6667, 0.211], ["C", 0.3333, 0.0, 0.211], ["C", 0.1667, 0.1667, 0.211], ["C", 0.3333, 0.5, 0.211], ["C", 0.5, 0.8333, 0.211], ["C", 0.5, 0.3333, 0.211], ["C", 0.6667, 0.6667, 0.211], ["C", 0.8333, 0.0, 0.211], ["C", 0.6667, 0.1667, 0.211], ["C", 0.8333, 0.5, 0.211], ["C", 0.0, 0.8333, 0.211], ["C", 0.0, 0.3333, 0.211], ["H", 0.1667, 0.6667, 0.2321], ["H", 0.3333, 0.0, 0.2321], ["H", 0.1667, 0.1667, 0.2321], ["H", 0.3333, 0.5, 0.2321], ["H", 0.5, 0.8333, 0.2321], ["H", 0.5, 0.3333, 0.2321], ["H", 0.6667, 0.6667, 0.2321], ["H", 0.8333, 0.0, 0.2321], ["H", 0.6667, 0.1667, 0.2321], ["H", 0.8333, 0.5, 0.2321], ["H", 0.0, 0.8333, 0.2321], ["H", 0.0, 0.3333, 0.2321], ["O", 0.8329, 0.0769, 0.6411], ["O", 0.4941, 0.9942, 0.9654], ["Ca", 0.2846, 0.3088, 0.7118], ["La", 0.7542, 0.767, 0.8861], ["Ca", 0.341, 0.3204, 0.6022], ["O", 0.8716, 0.9633, 0.8557], ["La", 0.31, 0.9329, 0.664], ["O", 0.0305, 0.0238, 0.969], ["La", 0.1525, 0.4514, 0.839], ["Ca", 0.3147, 0.8058, 0.9426], ["Ca", 0.4987, 0.3111, 0.9415], ["Ca", 0.1498, 0.5118, 0.6005], ["O", 0.9844, 0.872, 0.9096], ["O", 0.455, 0.8385, 0.6822], ["O", 0.5418, 0.7577, 0.7993], ["O", 0.0469, 0.1384, 0.6868], ["O", 0.2148, 0.4222, 0.7438], ["Ca", 0.9615, 0.1279, 0.5983], ["O", 0.3079, 0.4392, 0.8033], ["O", 0.5993, 0.3909, 0.6214], ["O", 0.0038, 0.4986, 0.9663], ["O", 0.5079, 0.4838, 0.968], ["O", 0.53, 0.6397, 0.86], ["O", 0.9751, 0.5348, 0.9032], ["Ca", 0.4486, 0.7949, 0.8738], ["O", 0.0552, 0.8289, 0.6782], ["La", 0.1175, 0.898, 0.5973], ["O", 0.6194, 0.7449, 0.7397], ["O", 0.9928, 0.9868, 0.5715], ["O", 0.934, 0.5327, 0.7364], ["O", 0.6653, 0.8505, 0.9677], ["O", 0.8449, 0.1739, 0.966], ["O", 0.1742, 0.982, 0.8561], ["O", 0.6366, 0.546, 0.9138], ["Ca", 0.6223, 0.5762, 0.7121], ["O", 0.6848, 0.3412, 0.9656], ["O", 0.255, 0.6959, 0.8417], ["Ca", 0.0886, 0.9891, 0.7096], ["O", 0.4948, 0.5005, 0.5737], ["O", 0.1272, 0.0768, 0.6228], ["O", 0.8346, 0.7076, 0.9679], ["O", 0.9122, 0.1209, 0.9155], ["O", 0.7841, 0.7103, 0.8026], ["O", 0.5411, 0.3549, 0.8549], ["Ca", 0.1816, 0.013, 0.9412], ["La", 0.1424, 0.5884, 0.7282], ["La", 0.6668, 0.07, 0.9316], ["La", 0.137, 0.2356, 0.7761], ["O", 0.1586, 0.828, 0.9663], ["O", 0.1817, 0.3357, 0.9679], ["La", 0.6448, 0.2029, 0.6073], ["O", 0.9009, 0.7352, 0.6255], ["La", 0.3952, 0.8405, 0.8079], ["O", 0.4967, 0.0135, 0.5733], ["La", 0.0419, 0.342, 0.9388], ["O", 0.6159, 0.1127, 0.7173], ["O", 0.7311, 0.4727, 0.6854], ["Ca", 0.7894, 0.0847, 0.8319], ["O", 0.8498, 0.6823, 0.5712], ["O", 0.8642, 0.6624, 0.8598], ["Ca", 0.4146, 0.1321, 0.7335], ["O", 0.3228, 0.1154, 0.6935], ["La", 0.5766, 0.5627, 0.8208], ["Ca", 0.7559, 0.8566, 0.7767], ["O", 0.1555, 0.3261, 0.5746], ["Ca", 0.348, 0.6042, 0.6663], ["Ca", 0.6639, 0.0566, 0.674], ["La", 0.9364, 0.5917, 0.6614], ["Ca", 0.8576, 0.9163, 0.9438], ["Ca", 0.8442, 0.52, 0.599], ["O", 0.5351, 0.9871, 0.8421], ["O", 0.9042, 0.3238, 0.8431], ["Ca", 0.0921, 0.7646, 0.8826], ["O", 0.1932, 0.1136, 0.7467], ["O", 0.2596, 0.8057, 0.6229], ["Ca", 0.7276, 0.3573, 0.7232], ["O", 0.5335, 0.1157, 0.6484], ["O", 0.3191, 0.6636, 0.5721], ["La", 0.4175, 0.0918, 0.8729], ["O", 0.3411, 0.163, 0.9683], ["O", 0.5947, 0.8331, 0.9106], ["O", 0.436, 0.4801, 0.6844], ["O", 0.8164, 0.1707, 0.5738], ["Ca", 0.681, 0.6662, 0.5979], ["O", 0.0033, 0.5219, 0.5714], ["O", 0.9287, 0.416, 0.629], ["La", 0.8532, 0.555, 0.9407], ["Ca", 0.5215, 0.8767, 0.7263], ["La", 0.0711, 0.1045, 0.8835], ["Ca", 0.5209, 0.3314, 0.6638], ["Ca", 0.4564, 0.8328, 0.5978], ["O", 0.3269, 0.8798, 0.8992], ["Ca", 0.5275, 0.6577, 0.9445], ["O", 0.3446, 0.7724, 0.7581], ["O", 0.1135, 0.5261, 0.6817], ["O", 0.3124, 0.1899, 0.9056], ["La", 0.0392, 0.3006, 0.6575], ["La", 0.4336, 0.424, 0.8858], ["O", 0.3414, 0.6551, 0.9664], ["Ca", 0.9586, 0.9489, 0.6524], ["O", 0.651, 0.8291, 0.575], ["O", 0.1957, 0.3621, 0.8758], ["O", 0.9146, 0.077, 0.7944], ["O", 0.3157, 0.144, 0.5736], ["Ca", 0.4161, 0.5987, 0.7652], ["O", 0.6333, 0.2252, 0.9025], ["O", 0.2453, 0.436, 0.6323], ["Ca", 0.9622, 0.8522, 0.8303], ["O", 0.5215, 0.3676, 0.7337], ["O", 0.6774, 0.3467, 0.5716], ["La", 0.7909, 0.413, 0.8714]]}, "structure_after_r2scan": {"lattice_angstrom": [[9.228, 5.328, 0.0], [-9.228, 5.328, 0.0], [0.0, 0.0, 50.724]], "sites_fractional": [["Si", 0.9976, 0.501, 0.5402], ["Si", 0.1666, 0.8318, 0.5315], ["Si", 0.9986, 0.001, 0.5403], ["Si", 0.1616, 0.3305, 0.5423], ["Si", 0.3327, 0.6652, 0.5404], ["Si", 0.3332, 0.1662, 0.5422], ["Si", 0.496, 0.498, 0.5416], ["Si", 0.6659, 0.832, 0.5429], ["Si", 0.4998, 0.999, 0.5397], ["Si", 0.6671, 0.3357, 0.5396], ["Si", 0.8333, 0.6645, 0.5406], ["Si", 0.8269, 0.1677, 0.5421], ["C", 0.1665, 0.665, 0.527], ["C", 0.3331, 0.0009, 0.5276], ["C", 0.167, 0.1668, 0.5289], ["C", 0.3293, 0.4973, 0.5287], ["C", 0.5003, 0.832, 0.5285], ["C", 0.4975, 0.3322, 0.5285], ["C", 0.6659, 0.666, 0.5292], ["C", 0.8308, 0.0, 0.5292], ["C", 0.6636, 0.1666, 0.5277], ["C", 0.8333, 0.5009, 0.5272], ["C", 0.9989, 0.8332, 0.5276], ["C", 0.9972, 0.3328, 0.5289], ["Si", 0.1667, 0.6655, 0.4895], ["Si", 0.334, 0.0012, 0.4897], ["Si", 0.1672, 0.1679, 0.4914], ["Si", 0.3327, 0.4991, 0.4913], ["Si", 0.5012, 0.8329, 0.4911], ["Si", 0.499, 0.3333, 0.4912], ["Si", 0.6659, 0.6661, 0.4915], ["Si", 0.8324, 0.0004, 0.4915], ["Si", 0.6668, 0.1666, 0.4908], ["Si", 0.8326, 0.4995, 0.4905], ["Si", 0.9991, 0.8332, 0.4896], ["Si", 0.999, 0.3325, 0.4914], ["C", 0.1667, 0.5, 0.4783], ["C", 0.3333, 0.8333, 0.4783], ["C", 0.1667, 1.0, 0.4783], ["C", 0.3333, 0.3333, 0.4783], ["C", 0.5, 0.6667, 0.4783], ["C", 0.5, 0.1667, 0.4783], ["C", 0.6667, 0.5, 0.4783], ["C", 0.8333, 0.8333, 0.4783], ["C", 0.6667, 1.0, 0.4783], ["C", 0.8333, 0.3333, 0.4783], ["C", 0.0, 0.6667, 0.4783], ["C", 0.0, 0.1667, 0.4783], ["Si", 0.1667, 0.5, 0.441], ["Si", 0.3333, 0.8333, 0.441], ["Si", 0.1667, 1.0, 0.441], ["Si", 0.3333, 0.3333, 0.441], ["Si", 0.5, 0.6667, 0.441], ["Si", 0.5, 0.1667, 0.441], ["Si", 0.6667, 0.5, 0.441], ["Si", 0.8333, 0.8333, 0.441], ["Si", 0.6667, 1.0, 0.441], ["Si", 0.8333, 0.3333, 0.441], ["Si", 0.0, 0.6667, 0.441], ["Si", 0.0, 0.1667, 0.441], ["C", 0.1667, 0.6667, 0.4285], ["C", 0.3333, 0.0, 0.4285], ["C", 0.1667, 0.1667, 0.4285], ["C", 0.3333, 0.5, 0.4285], ["C", 0.5, 0.8333, 0.4285], ["C", 0.5, 0.3333, 0.4285], ["C", 0.6667, 0.6667, 0.4285], ["C", 0.8333, 0.0, 0.4285], ["C", 0.6667, 0.1667, 0.4285], ["C", 0.8333, 0.5, 0.4285], ["C", 0.0, 0.8333, 0.4285], ["C", 0.0, 0.3333, 0.4285], ["Si", 0.1667, 0.6667, 0.3913], ["Si", 0.3333, 0.0, 0.3913], ["Si", 0.1667, 0.1667, 0.3913], ["Si", 0.3333, 0.5, 0.3913], ["Si", 0.5, 0.8333, 0.3913], ["Si", 0.5, 0.3333, 0.3913], ["Si", 0.6667, 0.6667, 0.3913], ["Si", 0.8333, 0.0, 0.3913], ["Si", 0.6667, 0.1667, 0.3913], ["Si", 0.8333, 0.5, 0.3913], ["Si", 0.0, 0.8333, 0.3913], ["Si", 0.0, 0.3333, 0.3913], ["C", 1.0, 0.5, 0.379], ["C", 0.1667, 0.8333, 0.379], ["C", 0.0, 0.0, 0.379], ["C", 0.1667, 0.3333, 0.379], ["C", 0.3333, 0.6667, 0.379], ["C", 0.3333, 0.1667, 0.379], ["C", 0.5, 0.5, 0.379], ["C", 0.6667, 0.8333, 0.379], ["C", 0.5, 1.0, 0.379], ["C", 0.6667, 0.3333, 0.379], ["C", 0.8333, 0.6667, 0.379], ["C", 0.8333, 0.1667, 0.379], ["Si", 1.0, 0.5, 0.3417], ["Si", 0.1667, 0.8333, 0.3417], ["Si", 0.0, 0.0, 0.3417], ["Si", 0.1667, 0.3333, 0.3417], ["Si", 0.3333, 0.6667, 0.3417], ["Si", 0.3333, 0.1667, 0.3417], ["Si", 0.5, 0.5, 0.3417], ["Si", 0.6667, 0.8333, 0.3417], ["Si", 0.5, 1.0, 0.3417], ["Si", 0.6667, 0.3333, 0.3417], ["Si", 0.8333, 0.6667, 0.3417], ["Si", 0.8333, 0.1667, 0.3417], ["C", 0.1667, 0.6667, 0.3293], ["C", 0.3333, 0.0, 0.3293], ["C", 0.1667, 0.1667, 0.3293], ["C", 0.3333, 0.5, 0.3293], ["C", 0.5, 0.8333, 0.3293], ["C", 0.5, 0.3333, 0.3293], ["C", 0.6667, 0.6667, 0.3293], ["C", 0.8333, 0.0, 0.3293], ["C", 0.6667, 0.1667, 0.3293], ["C", 0.8333, 0.5, 0.3293], ["C", 0.0, 0.8333, 0.3293], ["C", 0.0, 0.3333, 0.3293], ["H", 0.1667, 0.6667, 0.3082], ["H", 0.3333, 0.0, 0.3082], ["H", 0.1667, 0.1667, 0.3082], ["H", 0.3333, 0.5, 0.3082], ["H", 0.5, 0.8333, 0.3082], ["H", 0.5, 0.3333, 0.3082], ["H", 0.6667, 0.6667, 0.3082], ["H", 0.8333, 0.0, 0.3082], ["H", 0.6667, 0.1667, 0.3082], ["H", 0.8333, 0.5, 0.3082], ["H", 0.0, 0.8333, 0.3082], ["H", 0.0, 0.3333, 0.3082], ["Si", 0.0037, 0.5003, 0.9994], ["Si", 0.1643, 0.8313, 0.9995], ["Si", 0.0072, 0.0058, 0.0009], ["Si", 0.1728, 0.3335, 1.0], ["Si", 0.3357, 0.6625, 0.9994], ["Si", 0.3353, 0.1652, 0.0006], ["Si", 0.5013, 0.4945, 0.0004], ["Si", 0.6661, 0.8366, 0.0], ["Si", 0.4976, 0.9979, 0.9985], ["Si", 0.6711, 0.3345, 0.9989], ["Si", 0.8333, 0.6761, 0.0005], ["Si", 0.8355, 0.1672, 0.9989], ["C", 0.1691, 0.666, 0.0115], ["C", 0.3327, 0.9969, 0.012], ["C", 0.1716, 0.1694, 0.0133], ["C", 0.3364, 0.499, 0.0126], ["C", 0.499, 0.8335, 0.0119], ["C", 0.5041, 0.3308, 0.0126], ["C", 0.6645, 0.6679, 0.0124], ["C", 0.8357, 0.0016, 0.0119], ["C", 0.6674, 0.1656, 0.0109], ["C", 0.8365, 0.5046, 0.0109], ["C", 0.0022, 0.836, 0.0128], ["C", 0.0021, 0.3331, 0.0116], ["Si", 0.1672, 0.6666, 0.0492], ["Si", 0.3332, 0.999, 0.0493], ["Si", 0.1677, 0.1674, 0.0499], ["Si", 0.3338, 0.4998, 0.0496], ["Si", 0.4994, 0.8333, 0.0493], ["Si", 0.5008, 0.3327, 0.0496], ["Si", 0.6659, 0.667, 0.0496], ["Si", 0.8336, 0.0004, 0.0494], ["Si", 0.6663, 0.1661, 0.0489], ["Si", 0.8338, 0.5009, 0.049], ["Si", 0.0006, 0.8339, 0.0497], ["Si", 0.0003, 0.3331, 0.0492], ["C", 0.1667, 0.5, 0.0619], ["C", 0.3333, 0.8333, 0.0619], ["C", 0.1667, 1.0, 0.0619], ["C", 0.3333, 0.3333, 0.0619], ["C", 0.5, 0.6667, 0.0619], ["C", 0.5, 0.1667, 0.0619], ["C", 0.6667, 0.5, 0.0619], ["C", 0.8333, 0.8333, 0.0619], ["C", 0.6667, 1.0, 0.0619], ["C", 0.8333, 0.3333, 0.0619], ["C", 0.0, 0.6667, 0.0619], ["C", 0.0, 0.1667, 0.0619], ["Si", 0.1667, 0.5, 0.0993], ["Si", 0.3333, 0.8333, 0.0993], ["Si", 0.1667, 1.0, 0.0993], ["Si", 0.3333, 0.3333, 0.0993], ["Si", 0.5, 0.6667, 0.0993], ["Si", 0.5, 0.1667, 0.0993], ["Si", 0.6667, 0.5, 0.0993], ["Si", 0.8333, 0.8333, 0.0993], ["Si", 0.6667, 1.0, 0.0993], ["Si", 0.8333, 0.3333, 0.0993], ["Si", 0.0, 0.6667, 0.0993], ["Si", 0.0, 0.1667, 0.0993], ["C", 0.1667, 0.6667, 0.1117], ["C", 0.3333, 0.0, 0.1117], ["C", 0.1667, 0.1667, 0.1117], ["C", 0.3333, 0.5, 0.1117], ["C", 0.5, 0.8333, 0.1117], ["C", 0.5, 0.3333, 0.1117], ["C", 0.6667, 0.6667, 0.1117], ["C", 0.8333, 0.0, 0.1117], ["C", 0.6667, 0.1667, 0.1117], ["C", 0.8333, 0.5, 0.1117], ["C", 0.0, 0.8333, 0.1117], ["C", 0.0, 0.3333, 0.1117], ["Si", 0.1667, 0.6667, 0.1489], ["Si", 0.3333, 0.0, 0.1489], ["Si", 0.1667, 0.1667, 0.1489], ["Si", 0.3333, 0.5, 0.1489], ["Si", 0.5, 0.8333, 0.1489], ["Si", 0.5, 0.3333, 0.1489], ["Si", 0.6667, 0.6667, 0.1489], ["Si", 0.8333, 0.0, 0.1489], ["Si", 0.6667, 0.1667, 0.1489], ["Si", 0.8333, 0.5, 0.1489], ["Si", 0.0, 0.8333, 0.1489], ["Si", 0.0, 0.3333, 0.1489], ["C", 1.0, 0.5, 0.1612], ["C", 0.1667, 0.8333, 0.1612], ["C", 0.0, 0.0, 0.1612], ["C", 0.1667, 0.3333, 0.1612], ["C", 0.3333, 0.6667, 0.1612], ["C", 0.3333, 0.1667, 0.1612], ["C", 0.5, 0.5, 0.1612], ["C", 0.6667, 0.8333, 0.1612], ["C", 0.5, 1.0, 0.1612], ["C", 0.6667, 0.3333, 0.1612], ["C", 0.8333, 0.6667, 0.1612], ["C", 0.8333, 0.1667, 0.1612], ["Si", 1.0, 0.5, 0.1986], ["Si", 0.1667, 0.8333, 0.1986], ["Si", 0.0, 0.0, 0.1986], ["Si", 0.1667, 0.3333, 0.1986], ["Si", 0.3333, 0.6667, 0.1986], ["Si", 0.3333, 0.1667, 0.1986], ["Si", 0.5, 0.5, 0.1986], ["Si", 0.6667, 0.8333, 0.1986], ["Si", 0.5, 1.0, 0.1986], ["Si", 0.6667, 0.3333, 0.1986], ["Si", 0.8333, 0.6667, 0.1986], ["Si", 0.8333, 0.1667, 0.1986], ["C", 0.1667, 0.6667, 0.211], ["C", 0.3333, 0.0, 0.211], ["C", 0.1667, 0.1667, 0.211], ["C", 0.3333, 0.5, 0.211], ["C", 0.5, 0.8333, 0.211], ["C", 0.5, 0.3333, 0.211], ["C", 0.6667, 0.6667, 0.211], ["C", 0.8333, 0.0, 0.211], ["C", 0.6667, 0.1667, 0.211], ["C", 0.8333, 0.5, 0.211], ["C", 0.0, 0.8333, 0.211], ["C", 0.0, 0.3333, 0.211], ["H", 0.1667, 0.6667, 0.2321], ["H", 0.3333, 0.0, 0.2321], ["H", 0.1667, 0.1667, 0.2321], ["H", 0.3333, 0.5, 0.2321], ["H", 0.5, 0.8333, 0.2321], ["H", 0.5, 0.3333, 0.2321], ["H", 0.6667, 0.6667, 0.2321], ["H", 0.8333, 0.0, 0.2321], ["H", 0.6667, 0.1667, 0.2321], ["H", 0.8333, 0.5, 0.2321], ["H", 0.0, 0.8333, 0.2321], ["H", 0.0, 0.3333, 0.2321], ["O", 0.8527, 0.078, 0.6438], ["O", 0.4904, 0.99, 0.9655], ["Ca", 0.3038, 0.3113, 0.712], ["La", 0.7487, 0.7453, 0.8861], ["Ca", 0.3304, 0.323, 0.6021], ["O", 0.8702, 0.9395, 0.8552], ["La", 0.3259, 0.9394, 0.665], ["O", 0.0235, 0.0195, 0.9691], ["La", 0.1506, 0.4263, 0.8382], ["Ca", 0.3067, 0.7984, 0.9434], ["Ca", 0.4975, 0.3065, 0.943], ["Ca", 0.1551, 0.5054, 0.5993], ["O", 0.9777, 0.8467, 0.9105], ["O", 0.477, 0.8454, 0.6813], ["O", 0.5502, 0.7397, 0.7997], ["O", 0.0725, 0.1521, 0.6887], ["O", 0.23, 0.4174, 0.7436], ["Ca", 0.9405, 0.1124, 0.5986], ["O", 0.3106, 0.4148, 0.8029], ["O", 0.5808, 0.3966, 0.6214], ["O", 0.0057, 0.4965, 0.9665], ["O", 0.5049, 0.48, 0.9686], ["O", 0.5247, 0.6159, 0.8599], ["O", 0.9697, 0.5101, 0.9043], ["Ca", 0.4448, 0.7733, 0.8733], ["O", 0.0719, 0.833, 0.6805], ["La", 0.11, 0.8894, 0.5978], ["O", 0.6406, 0.7434, 0.7399], ["O", 0.9998, 0.9889, 0.5721], ["O", 0.952, 0.497, 0.7433], ["O", 0.6625, 0.846, 0.9676], ["O", 0.8388, 0.1705, 0.966], ["O", 0.1689, 0.9558, 0.8573], ["O", 0.6292, 0.5304, 0.9146], ["Ca", 0.6447, 0.5762, 0.713], ["O", 0.6845, 0.3413, 0.9661], ["O", 0.254, 0.6694, 0.8407], ["Ca", 0.106, 0.9946, 0.7107], ["O", 0.489, 0.4952, 0.5736], ["O", 0.1329, 0.0746, 0.6234], ["O", 0.831, 0.7009, 0.9683], ["O", 0.9121, 0.1013, 0.9159], ["O", 0.787, 0.6845, 0.8029], ["O", 0.5409, 0.3345, 0.8542], ["Ca", 0.177, 0.0091, 0.9424], ["La", 0.1586, 0.5817, 0.7293], ["La", 0.6632, 0.0501, 0.9322], ["La", 0.1407, 0.2253, 0.7751], ["O", 0.1541, 0.8246, 0.9669], ["O", 0.18, 0.3345, 0.9677], ["La", 0.5586, 0.1829, 0.6029], ["O", 0.9117, 0.733, 0.6277], ["La", 0.3972, 0.8153, 0.8075], ["O", 0.4875, 0.9974, 0.5717], ["La", 0.0351, 0.3311, 0.9387], ["O", 0.6298, 0.1108, 0.7184], ["O", 0.7529, 0.4723, 0.6877], ["Ca", 0.7876, 0.0611, 0.8317], ["O", 0.852, 0.6753, 0.5726], ["O", 0.8605, 0.6374, 0.8604], ["Ca", 0.4324, 0.1332, 0.7346], ["O", 0.3396, 0.12, 0.6951], ["La", 0.5787, 0.5368, 0.8216], ["Ca", 0.767, 0.8388, 0.7778], ["O", 0.1519, 0.3208, 0.5749], ["Ca", 0.3714, 0.6104, 0.6665], ["Ca", 0.6788, 0.0678, 0.6728], ["La", 0.9559, 0.5976, 0.6625], ["Ca", 0.8531, 0.8967, 0.944], ["Ca", 0.8465, 0.5003, 0.5997], ["O", 0.5333, 0.965, 0.8415], ["O", 0.9042, 0.2975, 0.8436], ["Ca", 0.0856, 0.7429, 0.8839], ["O", 0.212, 0.1057, 0.7485], ["O", 0.2915, 0.853, 0.6217], ["Ca", 0.7468, 0.3534, 0.7255], ["O", 0.5455, 0.1326, 0.6495], ["O", 0.3209, 0.6656, 0.5723], ["La", 0.4124, 0.0677, 0.8727], ["O", 0.3367, 0.1589, 0.9688], ["O", 0.5941, 0.8164, 0.9102], ["O", 0.4576, 0.4876, 0.686], ["O", 0.8126, 0.1682, 0.5739], ["Ca", 0.6727, 0.645, 0.5981], ["O", 0.0093, 0.5243, 0.5717], ["O", 0.9642, 0.4386, 0.6311], ["La", 0.8556, 0.5513, 0.9417], ["Ca", 0.5425, 0.8747, 0.7257], ["La", 0.0647, 0.0833, 0.8839], ["Ca", 0.5377, 0.3378, 0.6649], ["Ca", 0.47, 0.8311, 0.5971], ["O", 0.3233, 0.8573, 0.8988], ["Ca", 0.5203, 0.6498, 0.945], ["O", 0.3616, 0.7627, 0.7572], ["O", 0.138, 0.5332, 0.6825], ["O", 0.3067, 0.1683, 0.9054], ["La", 0.0605, 0.3078, 0.6575], ["La", 0.4318, 0.4008, 0.8857], ["O", 0.3407, 0.6538, 0.9669], ["Ca", 0.9718, 0.9518, 0.6539], ["O", 0.658, 0.8251, 0.5756], ["O", 0.1948, 0.3406, 0.8753], ["O", 0.9226, 0.0617, 0.7948], ["O", 0.3384, 0.1528, 0.5746], ["Ca", 0.4348, 0.5867, 0.7645], ["O", 0.6288, 0.1999, 0.9013], ["O", 0.2662, 0.4501, 0.6324], ["Ca", 0.963, 0.8257, 0.8311], ["O", 0.54, 0.3696, 0.7353], ["O", 0.6784, 0.348, 0.5715], ["La", 0.7902, 0.3872, 0.8718]]}, "definitions": "The barrier for holes is the channel's valence edge less the insulator's, and that for electrons is the insulator's conduction edge less the channel's. By our own rule, the glass's valence edge passes over one filled level for every 20 anions, which in oxides usually puts it 0.2 to 0.7 eV under the highest, and with nitrogen can put it further. Its conduction edge passes over up to as many empty levels that are spread over fewer than ten atoms.", "run_times": ["r²SCAN and HSE06 on the channel's crystal (8 atoms): 8 s on 16 vCPUs (Intel Xeon).", "melt, quench and vibrations of the glass with PET-MAD, 6 runs (99 atoms): 1,885 to 1,964 s each on 4 vCPUs (AMD EPYC).", "r²SCAN relaxation of the glass in the DFT code, 6 runs (99 atoms): 185 to 927 s each on 16 vCPUs (AMD EPYC, Intel Xeon).", "levels of the glass in the DFT code, once with HSE06 and twice with dielectric-dependent PBE0, 6 runs (99 atoms): 221 to 698 s each on 16 vCPUs (AMD EPYC).", "melt and quench of the insulator on the channel with PET-MAD, 10 runs (279 atoms): 1,130 to 1,645 s each on 16 vCPUs (AMD EPYC, Intel Xeon).", "r²SCAN relaxation of the stack in the DFT code, 10 runs (375 atoms): 328 to 1,493 s each on 16 vCPUs (Intel Xeon)."]}